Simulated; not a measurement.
{"material": "amorphous Si₆₇B₁₉Al₈Ca₆ oxynitride with 55% N", "nominal_atomic_percent": {"Al": 3.31, "B": 7.87, "Ca": 2.48, "N": 32.23, "O": 26.37, "Si": 27.74}, "how_its_cells_were_made": "The learned potential PET-MAD-S 1.6 cooled 6 melts of about 99 atoms (starting temperature 3800 to 4400 K) at 110 to 120 K/ps, with its pressure corrected to DFT's, to 45% of their starting temperature, and then to 300 K in a few ps. VASP, in r²SCAN+rVV10 without spin, then relaxed each glass's atoms and volume at 0 K. Springs kept the hot anions from pairing. So fast a quench leaves more disorder than a real glass has, and the composition may really crystallise or unmix.", "caution": "Some of these results are doubtful; see the notes after them.", "cell": "Number 3 of 6. One cell's values scatter about the glass's.", "atoms_in_the_cell": {"Al": 4, "B": 7, "Ca": 2, "N": 31, "O": 26, "Si": 27}, "structure": {"method": "A learned potential's quench, last relaxed in r²SCAN+rVV10 by our DFT code.", "cubic_cell_side_angstrom": 10.498, "positions_angstrom": {"Al": [[3.17, 8.31, 3.96], [4.27, 4.36, 8.26], [7.36, 9.94, 1.28], [1.73, 4.14, 1.97]], "B": [[3.08, 8.98, 6.99], [4.77, 9.02, 1.43], [6.24, 7.13, 1.45], [7.94, 3.43, 9.31], [7.35, 0.88, 9.19], [3.78, 5.89, 3.05], [9.89, 5.25, 2.76]], "Ca": [[0.22, 10.29, 2.47], [7.3, 5.06, 3.45]], "N": [[0.25, 2.38, 9.23], [2.17, 0.28, 1.54], [2.36, 8.14, 6.0], [9.59, 1.39, 3.99], [8.14, 1.95, 9.73], [8.49, 3.65, 7.97], [7.46, 4.47, 10.03], [0.64, 5.59, 2.09], [2.13, 5.2, 5.88], [6.16, 7.83, 8.84], [9.16, 4.06, 2.89], [4.11, 9.19, 2.66], [3.96, 6.62, 4.17], [7.28, 10.09, 9.88], [4.54, 5.83, 7.07], [1.48, 9.02, 9.78], [2.27, 3.78, 0.21], [6.14, 8.47, 1.37], [1.28, 8.22, 3.54], [7.24, 10.39, 5.01], [10.5, 7.24, 5.87], [6.58, 3.39, 6.2], [9.39, 6.54, 3.36], [3.39, 5.18, 2.02], [1.71, 2.0, 5.76], [7.01, 0.96, 2.27], [4.68, 1.76, 5.91], [6.17, 5.83, 1.58], [2.63, 3.53, 8.03], [3.57, 8.38, 8.23], [4.2, 9.5, 0.13]], "O": [[4.33, 1.53, 2.65], [5.8, 8.17, 6.24], [1.15, 2.92, 3.03], [6.65, 0.94, 7.97], [9.74, 1.46, 6.81], [6.16, 3.04, 3.62], [4.28, 4.19, 4.83], [2.62, 1.16, 9.55], [1.4, 6.73, 8.17], [8.57, 5.18, 5.51], [2.91, 0.1, 4.31], [9.95, 1.93, 1.4], [0.21, 3.86, 6.86], [2.83, 6.65, 10.31], [9.13, 8.17, 9.48], [8.59, 9.66, 2.6], [7.99, 9.07, 7.33], [4.68, 4.97, 9.98], [7.13, 5.96, 7.35], [10.43, 8.18, 1.26], [7.95, 7.74, 5.11], [0.36, 10.06, 5.4], [3.21, 10.31, 6.83], [5.26, 2.97, 8.45], [5.61, 3.17, 1.12], [9.95, 10.46, 0.02]], "Si": [[9.13, 6.67, 5.04], [10.35, 8.9, 10.29], [7.71, 4.55, 6.79], [7.7, 8.76, 8.88], [0.85, 8.56, 5.16], [0.08, 1.19, 5.45], [5.84, 6.93, 7.33], [3.36, 0.24, 2.69], [2.55, 10.32, 0.0], [5.86, 2.14, 7.23], [7.99, 0.36, 3.63], [10.04, 2.67, 2.88], [9.9, 2.78, 7.76], [1.98, 2.7, 9.41], [5.4, 3.05, 5.04], [3.14, 1.0, 5.71], [9.69, 1.59, 10.35], [2.28, 7.65, 9.16], [1.78, 3.6, 6.56], [7.23, 9.0, 5.86], [0.3, 7.19, 2.53], [3.26, 5.15, 0.32], [5.81, 2.11, 2.3], [3.79, 5.56, 5.56], [4.87, 8.8, 9.26], [6.13, 4.56, 0.42], [1.43, 6.61, 6.55]]}}, "density": {"method": "The volume that VASP's r²SCAN+rVV10 gave after the learned potential's quench.", "known_error": "It was 4% from the measured density (root mean square) in 45 oxide glasses and dense films.", "g_per_cm3": 2.69}, "thermal_conductivity": {"method": "Calculated by the harmonic theory of Allen and Feldman, in r²SCAN+rVV10 without spin, by our plane-wave PAW DFT code. That relaxed the cell's atoms again at its volume, to 0.003 eV/Å, and found its force constants by perturbation theory, at 500 eV and Γ. They were interpolated to 4×4×4 wavevectors, with the long-ranged forces of the Born charges. A mode's diffusivity sums its couplings to the others by the heat flux, and we gave that sum's delta function a Gaussian's standard deviation of 1.8 meV, which is four spacings of the lower half of the modes. The modes have Bose–Einstein statistics, and the structure is frozen at every temperature. Anharmonicity, the long free paths of sound waves, any electrons' heat and a film's interfaces are left out.", "known_error": "It usually reads low, and it failed its check on films. For about 55 bulk oxide glasses at room temperature, it gave a median 0.8 of the measured value, and 0.65 to 1.1 for eight in ten. About a quarter of those were measured as diffusivities, which we multiplied by our own heat capacities. For 19 oxide and nitride films the median was 0.8 too, but that range was 0.5 to 1.6, and it predicted the changes between one laboratory's films no better than assuming none. In–Zn and In–Ga–Zn oxides read 0.45 to 0.75, and no oxide of Hf or Zr could be checked. Other temperatures are nearly unchecked, and the cold values can be much lower still, as Si₃N₄'s was at 100 K.", "at_300_k_w_per_m_k": 1.1, "along_x_y_and_z_at_300_k_w_per_m_k": [0.934, 1.18, 1.17], "by_temperature_w_per_m_k": {"100 K": 0.461, "150 K": 0.699, "200 K": 0.873, "250 K": 1.0, "300 K": 1.1, "400 K": 1.23, "500 K": 1.31, "600 K": 1.36}}, "dielectric_response": {"method": "Perturbation theory in r²SCAN+rVV10 by our DFT code, on a shifted 2×2×2 mesh, with the ions' part from the harmonic modes at Γ. One soft mode can dominate that part in a cell.", "known_error": "These weren't themselves checked against measurements. In 356 oxide cells both constants were a median 2% above those of a method in VASP, whose static constant erred by about 25% against measured oxides. That one was 1.6 to 1.8 times too high for five of nine films with much La or Zr, and only 0.4 to 0.6 of the four highest measured constants, those of Nb₂O₅, SrTa₂O₆, LaLuO₃ and a bismuth borate.", "electronic_dielectric_constant": 3.22, "static_dielectric_constant": 6.9, "mean_born_charges_e": {"Al": 2.74, "B": 1.93, "Ca": 2.38, "N": -2.18, "O": -1.93, "Si": 3.28}}, "notes_on_the_results": {"caution": ["In this cell, as last relaxed in r²SCAN+rVV10 by our DFT code, boron has only two neighbours within 2 Å at 2 of 7 sites. The learned potential's fast quench often leaves such atoms, which a real glass needn't have. In r²SCAN+rVV10, cells with them typically have a harmonic mode at 1,800 to 2,100 cm⁻¹, which cells without them lack."]}, "run_times": ["r²SCAN+rVV10 relaxation, perturbation theory with a field and Allen–Feldman sums in our DFT code (97 atoms): 349 s on 16 vCPUs (AMD EPYC)."]}